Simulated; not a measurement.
{"material": "amorphous SiO₂/largely crystalline HfO₂ with an oxide layer of 75% Dy and 25% Sm", "family": "dipole layers between amorphous silica and largely crystalline hafnia", "design": {"dopant": "Dy", "codopant": "Sm", "share": 25}, "added_cations_1e14_per_cm2": {"Dy": 5.44, "Sm": 1.81}, "method": "Learned potentials made this structure. NEP89 quenched the two films, and PET-MAD relaxed them, and then, with every mass set to 25 u, melted the middle of the stack at 5000 K, held it at 3200 K for 4.5 ps, cooled it to 1400 K in 9 ps and then to 100 K, and relaxed it. r²SCAN in our DFT code at 500 eV (PAW, Γ point, dipole correction) then relaxed it for up to 12 steps, towards 0.12 eV/Å. Atoms tagged 0 stayed where the potentials put them, and those tagged 2 moved as one body. The undoped stacks' and crystalline oxides' values were calculated beforehand in our DFT code, with the same PAW files. A threshold shift is the vacuum step of a blank, which is the same stack with a layer of HfO₂, less this stack's. The learned potential is poor for open 4f shells, so it melted Y in place of Dy, and only the DFT relaxation tells the two apart. There Dy is trivalent, with its 4f electrons held in the core, so their levels are left out of the gap. The learned potential is poor for open 4f shells, so it melted Y in place of Sm, and only the DFT relaxation tells the two apart. There Sm is trivalent, with its 4f electrons held in the core, so their levels are left out of the gap.", "check_against_measurements": "This method missed its check: for six elements, differences between mean shifts were 0.32 V off, where 0.25 was allowed and predicting no change gives 0.44. That supports a large change's direction, and not its size. The other quantities are unchecked. Measured with Dy alone, in other stacks: about −0.25 V from a 1 nm cap, of which an unknown share reached the interface (Van Elshocht et al., Journal of Vacuum Science and Technology B 27, 209, 2009). No measured shift was compared for Sm.", "limits": "There is no silicon channel, gate metal or fixed charge, and the layer was put at the interface by hand. The potentials have no explicit long-range electrostatics. PET-MAD's energies favour large dipoles more than r²SCAN's do, so it probably exaggerates differences between layers. The slab's free faces can set its gap. The melt's height is fixed by an assumed volume for each oxide, which the added thickness mostly repeats.", "note": "This is one small glass. Its step scatters from glass to glass by 0.6 to 1.2 V, depending on the layer, so only the mean of many is a prediction. A state's shares are as our DFT code divides it among the atoms, and another division would give other shares.", "caution": "Some of these results are doubtful; see the notes after them.", "zero_of_the_shifts": "The blank only adds HfO₂ to HfO₂, which should shift nothing, yet its vacuum step lies 0.26 ± 0.05 V from that of the stack with no layer, for an unknown cause. So the zero of these shifts is unsure by about that much, and those from the blank were mostly more negative than the measured ones.", "threshold_shift_of_all_cells_V": {"mean": -0.396, "standard_error": 0.062, "cells": 128, "mean_from_the_stack_with_no_layer": -0.131}, "r2SCAN": {"vacuum_step_hafnia_less_silica_eV": -0.432, "slab_gap_eV": 4.422, "highest_filled_state_shares": {"O": 0.95, "Si": 0.0, "Hf": 0.04, "Dy": 0.0, "Sm": 0.0}, "lowest_empty_state_shares": {"O": 0.64, "Si": 0.26, "Hf": 0.04, "Dy": 0.04, "Sm": 0.01}, "threshold_shift_V": -1.176, "largest_force_left_eV_per_angstrom": 0.065, "dopants": {"Dy": {"effective_coordination_number": 5.2, "oxygen_bond_angstrom": 2.257, "share_of_its_oxygens_on_Si": 0.69, "share_of_its_oxygens_on_Hf": 0.35}, "Sm": {"effective_coordination_number": 5.8, "oxygen_bond_angstrom": 2.372, "share_of_its_oxygens_on_Si": 0.33, "share_of_its_oxygens_on_Hf": 0.58}}, "Si_O_Si_bridges": 40, "oxygens_on_one_Si": 16, "O_O_bonds": 0}, "structure_from_the_learned_potentials": {"cell_angstrom": [10.5, 10.5, 29.0], "elements": "O O O Si O Si O Si O O O Si Si O Si O Si O O Si O O O Si Si O O O Si Si O Si O Si O Si O Si O Si O O Si O Si O O O O Si O O O O O O O O O O Si O Si O Si O O O O O Si O Hf Hf O Hf O O O O O O Hf O Hf Hf O Hf O Hf O O O O O Hf Hf Hf O O Hf O Hf O O O O Hf Hf O O O Hf O O O Hf O O Hf O O O Hf O O O O O O Hf O Hf O O O Hf O O Hf O O Hf O O O O O Dy O O Sm Dy Dy O Sm O O O O Dy Dy Dy O", "tags": "11101001101000111110100100000011100101010110010010110101001111001000111022211212212212111122111211121212112121212212112221222121211121221212122111111111111111111111", "positions_angstrom": [[2.386, 6.377, 10.021], [5.048, 9.286, 14.886], [4.969, 0.574, 9.95], [3.048, 6.274, 8.483], [3.95, 5.658, 13.153], [3.704, 4.766, 6.018], [3.866, 1.414, 7.528], [2.728, 1.9, 14.289], [10.009, 9.798, 9.715], [5.513, 8.206, 5.403], [2.011, 0.777, 13.261], [8.765, 9.824, 6.336], [5.03, 0.634, 8.345], [2.208, 0.648, 5.58], [1.928, 7.79, 10.756], [6.292, 8.208, 10.07], [5.648, 7.082, 9.082], [6.728, 4.981, 12.198], [8.053, 1.422, 9.951], [8.962, 6.721, 6.527], [2.705, 7.843, 12.179], [8.94, 5.704, 7.807], [10.147, 10.12, 5.492], [2.643, 6.688, 13.381], [7.987, 1.631, 8.323], [7.657, 6.452, 5.557], [0.04, 3.918, 8.964], [5.44, 9.821, 7.454], [5.764, 9.775, 5.847], [8.961, 4.293, 8.604], [3.07, 7.446, 14.758], [6.807, 8.862, 11.495], [1.007, 1.365, 9.452], [3.611, 1.467, 5.928], [2.461, 5.691, 5.415], [6.429, 9.468, 15.705], [8.666, 0.412, 7.526], [6.448, 1.264, 10.506], [1.766, 6.825, 7.662], [0.984, 10.264, 9.159], [6.324, 6.992, 7.601], [6.087, 2.856, 10.93], [0.596, 0.165, 13.733], [6.371, 1.542, 8.396], [6.106, 6.777, 5.995], [10.321, 9.984, 12.42], [8.414, 3.063, 7.674], [5.112, 5.533, 5.592], [2.033, 9.248, 9.962], [1.471, 6.856, 6.053], [5.716, 5.576, 9.8], [8.453, 8.559, 11.594], [4.819, 0.511, 5.252], [10.097, 1.271, 14.386], [8.879, 8.308, 6.932], [8.046, 4.405, 9.923], [3.632, 4.993, 7.639], [3.628, 3.132, 5.606], [0.322, 7.722, 11.125], [0.308, 3.107, 11.597], [9.913, 9.063, 11.119], [6.322, 8.078, 12.781], [1.202, 9.896, 5.998], [1.726, 8.403, 5.518], [6.623, 4.49, 10.693], [1.096, 9.805, 7.602], [4.09, 7.516, 8.682], [7.354, 10.024, 5.519], [6.694, 0.008, 11.572], [2.406, 3.49, 10.209], [0.909, 2.952, 10.044], [10.402, 6.494, 5.785], [4.131, 9.322, 23.314], [9.388, 9.317, 23.327], [5.278, 0.569, 23.748], [5.742, 7.579, 18.347], [1.784, 9.287, 17.929], [0.351, 2.317, 21.93], [9.592, 1.837, 17.769], [5.603, 5.821, 21.929], [5.274, 4.072, 23.744], [7.054, 2.449, 18.005], [4.127, 5.819, 23.314], [8.134, 2.318, 21.744], [8.198, 5.509, 16.167], [1.469, 0.569, 22.212], [6.978, 4.079, 20.09], [3.14, 9.308, 19.562], [1.758, 4.081, 19.99], [8.391, 5.794, 19.609], [0.354, 9.319, 21.931], [8.129, 5.821, 21.743], [1.712, 0.483, 20.078], [4.533, 2.402, 18.104], [9.526, 0.558, 19.944], [1.463, 7.568, 22.208], [5.715, 0.653, 18.401], [0.457, 0.496, 18.478], [6.979, 7.42, 20.025], [2.837, 0.574, 23.687], [3.048, 2.357, 19.588], [0.031, 7.564, 23.742], [0.437, 7.575, 18.439], [5.273, 7.57, 23.745], [9.768, 9.291, 18.068], [4.203, 0.533, 19.781], [8.092, 0.57, 23.705], [3.062, 5.802, 19.564], [4.128, 2.319, 23.316], [9.537, 7.516, 19.92], [2.876, 5.816, 21.725], [4.435, 9.298, 17.819], [1.465, 4.067, 22.209], [2.882, 9.33, 21.727], [3.989, 2.602, 13.507], [5.609, 9.322, 21.935], [8.385, 2.29, 19.563], [1.692, 5.959, 18.037], [2.834, 4.07, 23.683], [9.385, 2.315, 23.326], [0.348, 5.816, 21.926], [9.564, 6.141, 17.759], [8.088, 7.57, 23.7], [6.719, 4.07, 22.226], [0.03, 4.066, 23.744], [1.673, 2.16, 18.109], [2.881, 2.317, 21.726], [6.963, 0.737, 20.06], [2.834, 7.571, 23.677], [6.903, 9.353, 18.43], [8.421, 9.297, 19.672], [7.823, 2.709, 14.154], [9.383, 5.815, 23.325], [2.999, 1.064, 15.62], [8.087, 4.068, 23.7], [8.137, 9.327, 21.744], [5.648, 4.076, 18.524], [0.035, 0.566, 23.747], [7.075, 5.677, 18.012], [6.723, 0.57, 22.229], [8.944, 6.56, 14.748], [5.608, 2.32, 21.936], [6.718, 7.57, 22.226], [1.71, 7.622, 20.048], [4.564, 5.792, 18.059], [9.413, 3.948, 15.991], [0.7, 9.391, 14.746], [7.895, 9.736, 15.005], [5.983, 3.64, 13.68], [1.357, 5.748, 13.175], [9.464, 4.039, 19.496], [10.016, 3.409, 13.696], [3.032, 9.435, 15.85], [8.31, 1.527, 15.883], [6.394, 5.139, 15.254], [0.429, 4.018, 17.88], [4.245, 4.096, 19.941], [1.644, 3.141, 14.276], [6.482, 7.891, 16.325], [4.241, 7.607, 19.776], [9.231, 8.431, 13.988], [5.358, 7.027, 14.351], [2.53, 4.039, 12.274], [6.332, 0.439, 16.439]]}, "structure_after_r2SCAN": {"cell_angstrom": [10.5, 10.5, 29.0], "elements": "O O O Si O Si O Si O O O Si Si O Si O Si O O Si O O O Si Si O O O Si Si O Si O Si O Si O Si O Si O O Si O Si O O O O Si O O O O O O O O O O Si O Si O Si O O O O O Si O Hf Hf O Hf O O O O O O Hf O Hf Hf O Hf O Hf O O O O O Hf Hf Hf O O Hf O Hf O O O O Hf Hf O O O Hf O O O Hf O O Hf O O O Hf O O O O O O Hf O Hf O O O Hf O O Hf O O Hf O O O O O Dy O O Sm Dy Dy O Sm O O O O Dy Dy Dy O", "tags": "11101001101000111110100100000011100101010110010010110101001111001000111022211212212212111122111211121212112121212212112221222121211121221212122111111111111111111111", "positions_angstrom": [[2.39, 6.33, 10.001], [4.886, 9.078, 14.576], [4.956, 0.587, 9.947], [3.048, 6.274, 8.483], [3.812, 5.501, 12.924], [3.704, 4.766, 6.018], [3.866, 1.414, 7.528], [2.632, 1.724, 14.192], [9.987, 9.778, 9.616], [5.513, 8.206, 5.403], [1.902, 0.622, 13.155], [8.765, 9.824, 6.336], [5.03, 0.634, 8.345], [2.208, 0.648, 5.58], [1.857, 7.718, 10.715], [6.232, 8.244, 10.005], [5.632, 7.077, 9.062], [6.627, 4.997, 12.171], [8.055, 1.434, 9.95], [8.962, 6.721, 6.527], [2.523, 7.732, 12.185], [8.94, 5.704, 7.807], [10.147, 10.12, 5.492], [2.494, 6.477, 13.282], [7.987, 1.631, 8.323], [7.657, 6.452, 5.557], [0.04, 3.918, 8.964], [5.44, 9.821, 7.454], [5.764, 9.775, 5.847], [8.961, 4.293, 8.604], [2.969, 7.156, 14.667], [6.788, 8.842, 11.421], [1.021, 1.333, 9.357], [3.611, 1.467, 5.928], [2.461, 5.691, 5.415], [6.276, 9.311, 15.369], [8.666, 0.412, 7.526], [6.448, 1.256, 10.493], [1.766, 6.825, 7.662], [0.984, 10.235, 9.146], [6.324, 6.992, 7.601], [6.076, 2.853, 10.916], [0.476, 0.024, 13.621], [6.371, 1.542, 8.396], [6.106, 6.777, 5.995], [10.255, 9.853, 12.282], [8.414, 3.063, 7.674], [5.112, 5.533, 5.592], [1.997, 9.205, 9.974], [1.471, 6.856, 6.053], [5.706, 5.575, 9.759], [8.406, 8.475, 11.399], [4.819, 0.511, 5.252], [9.986, 1.14, 14.24], [8.879, 8.308, 6.932], [8.036, 4.407, 9.924], [3.632, 4.993, 7.639], [3.628, 3.132, 5.606], [0.235, 7.605, 10.938], [0.358, 2.988, 11.468], [9.868, 8.971, 10.972], [6.4, 8.0, 12.699], [1.202, 9.896, 5.998], [1.726, 8.403, 5.518], [6.595, 4.501, 10.667], [1.096, 9.805, 7.602], [4.09, 7.516, 8.682], [7.354, 10.024, 5.519], [6.697, -0.018, 11.534], [2.444, 3.438, 10.078], [0.949, 2.904, 9.935], [10.402, 6.494, 5.785], [4.016, 9.164, 22.951], [9.272, 9.159, 22.963], [5.162, 0.411, 23.385], [5.62, 7.424, 18.025], [1.657, 9.121, 17.603], [0.236, 2.159, 21.566], [9.477, 1.679, 17.436], [5.488, 5.663, 21.566], [5.158, 3.914, 23.38], [6.938, 2.286, 17.631], [4.012, 5.661, 22.95], [8.018, 2.16, 21.38], [8.045, 5.394, 15.89], [1.353, 0.411, 21.848], [6.858, 3.913, 19.725], [3.018, 9.148, 19.224], [1.653, 3.927, 19.624], [8.286, 5.65, 19.276], [0.239, 9.161, 21.568], [8.014, 5.663, 21.379], [1.594, 0.31, 19.727], [4.418, 2.254, 17.756], [9.413, 0.407, 19.601], [1.348, 7.41, 21.844], [5.582, 0.501, 18.048], [0.336, 0.333, 18.135], [6.874, 7.296, 19.678], [2.722, 0.416, 23.323], [2.944, 2.2, 19.234], [-0.085, 7.406, 23.378], [0.316, 7.433, 18.103], [5.158, 7.412, 23.381], [9.634, 9.138, 17.719], [4.088, 0.374, 19.427], [7.976, 0.412, 23.341], [2.948, 5.657, 19.206], [4.013, 2.161, 22.953], [9.429, 7.369, 19.586], [2.761, 5.658, 21.361], [4.309, 9.118, 17.489], [1.35, 3.909, 21.846], [2.767, 9.172, 21.363], [3.879, 2.416, 13.37], [5.493, 9.164, 21.571], [8.269, 2.142, 19.203], [1.59, 5.851, 17.684], [2.719, 3.912, 23.319], [9.27, 2.157, 22.962], [0.233, 5.658, 21.562], [9.428, 6.032, 17.401], [7.973, 7.412, 23.336], [6.604, 3.912, 21.862], [-0.085, 3.908, 23.38], [1.583, 1.959, 17.768], [2.766, 2.159, 21.362], [6.851, 0.578, 19.689], [2.719, 7.413, 23.313], [6.786, 9.206, 18.054], [8.294, 9.152, 19.312], [7.693, 2.546, 13.865], [9.268, 5.657, 22.962], [2.935, 0.86, 15.487], [7.972, 3.91, 23.336], [8.022, 9.169, 21.38], [5.527, 3.931, 18.161], [-0.08, 0.408, 23.383], [6.94, 5.562, 17.712], [6.608, 0.412, 21.865], [8.812, 6.326, 14.391], [5.492, 2.162, 21.572], [6.603, 7.412, 21.863], [1.598, 7.469, 19.702], [4.438, 5.65, 17.706], [9.181, 3.792, 15.743], [0.56, 9.218, 14.594], [7.767, 9.611, 14.733], [5.864, 3.462, 13.489], [1.222, 5.519, 13.073], [9.338, 3.898, 19.137], [9.903, 3.395, 13.509], [2.902, 9.22, 15.606], [8.143, 1.381, 15.613], [6.22, 4.946, 15.06], [0.348, 3.856, 17.469], [4.135, 3.949, 19.576], [1.569, 2.978, 14.227], [6.382, 7.724, 15.981], [4.134, 7.451, 19.45], [9.078, 8.267, 13.764], [5.262, 6.821, 14.091], [2.485, 3.83, 12.19], [6.139, 0.29, 16.076]]}, "notes_on_the_results": {"known_limit": "Where our DFT code holds a lanthanide's 4f shell in the core, it uses pslibrary's PAW files with an added f projector. That projector was set by agreement with VASP, so a repeat in VASP isn't wholly independent. "}, "run_times": ["melt and quench of 2 cells with the learned potential PET-MAD, 64 runs (164 atoms): 2,102 to 5,793 s each on 4 vCPUs (AMD EPYC, Intel Xeon).", "r²SCAN relaxation in our DFT code, 128 runs (164 atoms): 162 to 1,256 s each on 16 vCPUs (AMD EPYC, Intel Xeon).", "HSE06 single point in our DFT code, 4 runs (164 atoms): 432 to 1,277 s each on 16 vCPUs (AMD EPYC, Intel Xeon)."]}